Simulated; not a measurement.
{"material": "amorphous Hf₀.₇Lu₀.₃O₁.₈₅ on monolayer MoSe₂", "family": "amorphous insulators on monolayer channels", "design": {"channel": "MoSe2", "host": "Hf", "guest": "Lu", "share": 0.3, "nitrogen": 0}, "what": "one periodic stack of amorphous Hf₀.₇Lu₀.₃O₁.₈₅ and monolayer MoSe₂, with two interfaces", "formula": "Hf28Lu12Mo12H8O78Se24", "method": "A stack is periodic, with one perfect trigonal prismatic sheet of 12 formula units between the two faces of a film of the insulator. The film was melted and quenched alone by the learned potential PET-MAD, with every mass set to 25 u, and four hydrogens on each face, which extra anions balance (two H₂O in an oxide). Restraints kept it within 21 Å, the anions apart, and each hydrogen on an anion near its face. That potential, with D3's dispersion, laid the sheet on the film and set the stack's height. Then r²SCAN+rVV10 relaxed its atoms for up to about eight steps at Γ, and r²SCAN at one other k-point lined up the sheet and the film's middle by the potentials at their atoms. The insulator's edges are medians over 6 cells of the glass alone, which PET-MAD quenched and r²SCAN relaxed. They are from PBE0 with 1/ε∞ of exact exchange, in one snapshot of PET-MAD's zero-point and 300 K vibrations. The sheet is cut from the 2H crystal, as r²SCAN+rVV10 relaxes that. Its edges are the free sheet's in HSE06, each moved as spin–orbit coupling moves r²SCAN's. The code is our DFT code, but for the crystal, the spin–orbit shifts and the glass's ε∞, which are VASP's.", "check_against_measurements": {"summary": "This method failed its check, against 20 barriers for holes by photoemission on MoS₂ and WS₂ of one or more layers. A change of insulator was 1.31 eV off (root mean square), where 0.5 was allowed and predicting no change gives 1.28. The values were 1.0 eV off, and the worst, one each of TiO₂ and ZnO, 2.5 eV. Three changes of channel on silica were 0.95 eV off, against 0.57. Six conduction edges by internal photoemission were from 0.4 eV too low to 1.4 eV too high. These figures are from before hydrogen was tethered to the anions in the melt. The channel's gap, which the barrier for electrons subtracts, is unchecked, as are the density, the permittivity and the bonds.", "properties": {}}, "caveats": ["The barriers rest on the dipoles of the film's faces, which the potential and the assumed amount of hydrogen set, and the standard errors leave that out. The potential feels no long-range field, and nothing keeps a film unpolarised. So a stack's barriers are for the film's middle, between faces whose own can differ by 2 eV. An insulator that is grown on a sheet may meet it quite differently, and its screening of the sheet's gap isn't included.", "A stack has a gap if r²SCAN gives it over 0.3 eV at its one k-point. The others are averaged in, and the mean is unsound if they are the majority.", "By our own rule, a cell is partly crystallised if its cations' strongest Bragg peak is over half a perfect crystal's. Glassy ones have 0.15 to 0.4 of it, and some lie between.", "The hybrid's gaps of these glasses can miss those of real films by about 2 eV either way. Silica's is 9.9 eV against a measured 8.9 (Afanas'ev and Stesmans, 2000).", "The quick quench leaves defects in some films, such as molecules of water, or silicon with under four anions."], "this_stack": {"electron_barrier_ev": 2.472, "hole_barrier_ev": 1.83, "r2scan_gap_at_one_k_point_ev": 1.997}, "mean_of_all_stacks": {"electron_barrier_ev": 2.2, "hole_barrier_ev": 2.101, "percent_with_a_gap": 100.0}, "partly_crystallised": false, "strongest_bragg_peak_of_the_cations": 0.313, "closest_pair_across_without_hydrogen": {"atoms": "Se–O", "angstrom": 3.08}, "hydrogens_on_no_anion": 0, "oxygens_with_two_or_more_hydrogens": 1, "quench_ps": 13.8, "structure_from_learned_potential": {"lattice_angstrom": [[11.46, 0.0, 0.0], [-5.73, 9.924, 0.0], [0.0, 0.0, 25.838]], "sites_fractional": [["Mo", 0.1545, 0.6559, 0.0655], ["Se", 0.8207, 0.3226, 0.0015], ["Se", 0.82, 0.3222, 0.1293], ["Mo", 0.3207, 0.9883, 0.0653], ["Se", 0.9874, 0.6554, 0.0017], ["Se", 0.9873, 0.6559, 0.1296], ["Mo", 0.1532, 0.1543, 0.066], ["Se", 0.8209, 0.8221, 0.0009], ["Se", 0.818, 0.8203, 0.128], ["Mo", 0.32, 0.4889, 0.0653], ["Se", 0.9877, 0.1557, 0.0016], ["Se", 0.9858, 0.155, 0.1293], ["Mo", 0.4867, 0.8225, 0.0651], ["Se", 0.1537, 0.4888, 0.0014], ["Se", 0.1538, 0.489, 0.1294], ["Mo", 0.4865, 0.3213, 0.0656], ["Se", 0.1538, 0.9888, 0.0015], ["Se", 0.1548, 0.988, 0.1294], ["Mo", 0.6523, 0.6549, 0.0645], ["Se", 0.3184, 0.3203, 0.0023], ["Se", 0.3202, 0.3223, 0.1296], ["Mo", 0.8197, 0.9885, 0.0649], ["Se", 0.4858, 0.6558, 0.0009], ["Se", 0.4868, 0.6557, 0.1291], ["Mo", 0.6534, 0.1554, 0.0652], ["Se", 0.3202, 0.8221, 0.0011], ["Se", 0.3208, 0.8223, 0.1294], ["Mo", 0.8205, 0.4889, 0.0656], ["Se", 0.4864, 0.1552, 0.0014], ["Se", 0.4871, 0.1552, 0.1295], ["Mo", 0.9874, 0.8221, 0.0655], ["Se", 0.6535, 0.4882, 0.0016], ["Se", 0.6532, 0.4892, 0.1292], ["Mo", 0.9872, 0.3225, 0.0655], ["Se", 0.6535, 0.989, 0.001], ["Se", 0.6536, 0.989, 0.1291], ["O", 0.3298, 0.4772, 0.5285], ["Hf", 0.0847, 0.4671, 0.7872], ["O", 0.7777, 0.9614, 0.6021], ["O", 0.4001, 0.2667, 0.5423], ["Lu", 0.8386, 0.7164, 0.3655], ["O", 0.632, 0.0766, 0.6114], ["O", 0.1746, 0.7685, 0.4626], ["Lu", 0.436, 0.6079, 0.6771], ["O", 0.3104, 0.8988, 0.3776], ["Lu", 0.6556, 0.9846, 0.5363], ["O", 0.7796, 0.9756, 0.4708], ["O", 0.7175, 0.6065, 0.5583], ["Hf", 0.656, 0.9386, 0.6585], ["O", 0.995, 0.6436, 0.3744], ["O", 0.4386, 0.9016, 0.5407], ["Hf", 0.7665, 0.114, 0.7675], ["O", 0.6598, 0.2946, 0.5617], ["O", 0.2014, 0.0696, 0.3949], ["Hf", 0.3897, 0.6841, 0.5554], ["O", 0.8513, 0.0699, 0.7054], ["O", 0.8601, 0.4044, 0.3142], ["O", 0.1241, 0.1457, 0.5654], ["O", 0.6219, 0.0488, 0.7128], ["O", 0.3961, 0.0488, 0.7277], ["Hf", 0.1022, 0.9435, 0.5668], ["O", 0.1229, 0.6716, 0.7825], ["Hf", 0.9424, 0.6423, 0.8166], ["O", 0.1336, 0.6973, 0.6779], ["Hf", 0.1192, 0.8314, 0.399], ["O", 0.1898, 0.2059, 0.6845], ["O", 0.8721, 0.5466, 0.4823], ["O", 0.0126, 0.7482, 0.5455], ["O", 0.4613, 0.4713, 0.903], ["O", 0.6735, 0.2274, 0.7802], ["O", 0.4556, 0.5929, 0.4004], ["O", 0.5901, 0.7648, 0.5271], ["O", 0.4802, 0.3003, 0.3481], ["O", 0.9985, 0.7512, 0.8777], ["O", 0.6344, 0.3889, 0.4296], ["O", 0.9859, 0.8788, 0.6357], ["O", 0.3052, 0.0451, 0.2854], ["Hf", 0.8169, 0.274, 0.5981], ["O", 0.6258, 0.1067, 0.4795], ["Lu", 0.2691, 0.4792, 0.4476], ["O", 0.3752, 0.6918, 0.4746], ["O", 0.5507, 0.8895, 0.413], ["Lu", 0.3964, 0.911, 0.4574], ["O", 0.5129, 0.5987, 0.7653], ["Hf", 0.628, 0.3575, 0.8171], ["O", 0.3587, 0.3478, 0.4355], ["O", 0.9175, 0.4604, 0.8205], ["Hf", 0.2813, 0.8341, 0.743], ["O", 0.4644, 0.2132, 0.6483], ["O", 0.5907, 0.1411, 0.3515], ["O", 0.862, 0.1877, 0.5374], ["O", 0.9656, 0.932, 0.2294], ["Hf", 0.6933, 0.6043, 0.7343], ["Hf", 0.5721, 0.7518, 0.4485], ["O", 0.1476, 0.9111, 0.7241], ["O", 0.0264, 0.8643, 0.3308], ["O", 0.4773, 0.6795, 0.8574], ["Hf", 0.0876, 0.1851, 0.3784], ["O", 0.3889, 0.865, 0.8072], ["O", 0.1372, 0.4499, 0.7149], ["Hf", 0.12, 0.007, 0.281], ["Hf", 0.5304, 0.4659, 0.3952], ["O", 0.6929, 0.6607, 0.4351], ["Lu", 0.4474, 0.0968, 0.5709], ["O", 0.9645, 0.2605, 0.7733], ["Hf", 0.9978, 0.7536, 0.6842], ["O", 0.0838, 0.4871, 0.4631], ["Lu", 0.1087, 0.5266, 0.6332], ["O", 0.9122, 0.8954, 0.5358], ["O", 0.7914, 0.6159, 0.6633], ["O", 0.665, 0.7517, 0.6864], ["O", 0.1391, 0.3796, 0.3797], ["O", 0.8117, 0.3112, 0.4086], ["O", 0.9569, 0.8207, 0.4362], ["O", 0.9466, 0.4643, 0.5751], ["O", 0.2271, 0.4533, 0.8234], ["O", 0.6876, 0.9415, 0.8029], ["Hf", 0.2939, 0.1651, 0.4674], ["O", 0.2559, 0.0079, 0.5171], ["Hf", 0.8418, 0.7003, 0.4958], ["O", 0.898, 0.1009, 0.3746], ["Hf", 0.2719, 0.0844, 0.6833], ["Hf", 0.3112, 0.35, 0.5824], ["Lu", 0.7253, 0.3262, 0.4823], ["O", 0.4441, 0.3278, 0.8141], ["O", 0.7297, 0.5596, 0.8128], ["Hf", 0.686, 0.3425, 0.3573], ["O", 0.4224, 0.1188, 0.4385], ["Hf", 0.038, 0.24, 0.6991], ["O", 0.1288, 0.1675, 0.3052], ["Hf", 0.5049, 0.7916, 0.7934], ["Hf", 0.0634, 0.6117, 0.5125], ["O", 0.2553, 0.988, 0.6189], ["Lu", 0.7778, 0.7755, 0.6079], ["Hf", 0.4095, 0.4756, 0.831], ["O", 0.2823, 0.5114, 0.6206], ["O", 0.6411, 0.3237, 0.8898], ["O", 0.8968, 0.7194, 0.7519], ["O", 0.2052, 0.6574, 0.5671], ["Lu", 0.7219, 0.0836, 0.4071], ["Lu", 0.6461, 0.4388, 0.6126], ["O", 0.4976, 0.7744, 0.6237], ["O", 0.4024, 0.7535, 0.7237], ["O", 0.6894, 0.526, 0.3413], ["Hf", 0.9527, 0.0854, 0.5136], ["O", 0.0987, 0.1719, 0.4615], ["O", 0.7628, 0.7899, 0.2969], ["O", 0.7489, 0.3302, 0.6615], ["Lu", 0.0055, 0.4622, 0.3856], ["O", 0.985, 0.2969, 0.6372], ["O", 0.4751, 0.4617, 0.6306], ["O", 0.6167, 0.4032, 0.7308], ["Hf", 0.3927, 0.0947, 0.355], ["Hf", 0.5896, 0.2132, 0.7048], ["H", 0.8315, 0.8458, 0.2703], ["H", 0.6886, 0.718, 0.2786], ["H", 0.8839, 0.4704, 0.2874], ["H", 0.9503, 0.9898, 0.2069], ["H", 0.4875, 0.4065, 0.9127], ["H", 0.7026, 0.3242, 0.9151], ["H", 0.4857, 0.6931, 0.8943], ["H", 0.0178, 0.7518, 0.9139]]}, "structure_after_r2scan": {"lattice_angstrom": [[11.46, 0.0, 0.0], [-5.73, 9.924, 0.0], [0.0, 0.0, 25.838]], "sites_fractional": [["Mo", 0.1202, 0.6231, 0.0678], ["Se", 0.787, 0.2903, 0.0037], ["Se", 0.7868, 0.2899, 0.132], ["Mo", 0.2883, 0.9567, 0.0674], ["Se", 0.9532, 0.6229, 0.0036], ["Se", 0.9535, 0.6231, 0.1324], ["Mo", 0.1203, 0.1227, 0.0681], ["Se", 0.7868, 0.7896, 0.0033], ["Se", 0.7858, 0.7888, 0.132], ["Mo", 0.2865, 0.4561, 0.0677], ["Se", 0.9537, 0.1229, 0.0036], ["Se", 0.9532, 0.1238, 0.1317], ["Mo", 0.4534, 0.7899, 0.0679], ["Se", 0.1206, 0.4568, 0.0032], ["Se", 0.1203, 0.4566, 0.1321], ["Mo", 0.4532, 0.2895, 0.0679], ["Se", 0.1203, 0.9561, 0.0036], ["Se", 0.1227, 0.9563, 0.1317], ["Mo", 0.6197, 0.6233, 0.0677], ["Se", 0.2856, 0.2885, 0.0038], ["Se", 0.2867, 0.2896, 0.1324], ["Mo", 0.7865, 0.9559, 0.0677], ["Se", 0.4531, 0.6238, 0.0035], ["Se", 0.4531, 0.6229, 0.1321], ["Mo", 0.6201, 0.1231, 0.0677], ["Se", 0.287, 0.7893, 0.0032], ["Se", 0.2869, 0.79, 0.1321], ["Mo", 0.7864, 0.4567, 0.068], ["Se", 0.4541, 0.1238, 0.0031], ["Se", 0.4539, 0.123, 0.1322], ["Mo", 0.9533, 0.7896, 0.068], ["Se", 0.6199, 0.4572, 0.0038], ["Se", 0.6196, 0.4566, 0.1323], ["Mo", 0.9539, 0.2905, 0.0676], ["Se", 0.62, 0.9561, 0.0034], ["Se", 0.6201, 0.9566, 0.1321], ["O", 0.3428, 0.4999, 0.5314], ["Hf", 0.0709, 0.4688, 0.7888], ["O", 0.7868, 0.9724, 0.6015], ["O", 0.413, 0.2781, 0.5437], ["Lu", 0.8618, 0.7267, 0.3646], ["O", 0.6392, 0.0834, 0.6082], ["O", 0.2, 0.7844, 0.4627], ["Lu", 0.4412, 0.6132, 0.6749], ["O", 0.3308, 0.9138, 0.3749], ["Lu", 0.6735, 0.0017, 0.5337], ["O", 0.7987, 0.9898, 0.4682], ["O", 0.7357, 0.6165, 0.555], ["Hf", 0.6649, 0.9483, 0.6577], ["O", 0.0197, 0.6576, 0.3733], ["O", 0.4523, 0.914, 0.5372], ["Hf", 0.7606, 0.1148, 0.7678], ["O", 0.6659, 0.2991, 0.5587], ["O", 0.2218, 0.0863, 0.3932], ["Hf", 0.4116, 0.7167, 0.5495], ["O", 0.8512, 0.0719, 0.7074], ["O", 0.8809, 0.4154, 0.3136], ["O", 0.1333, 0.1583, 0.5663], ["O", 0.6288, 0.0634, 0.7092], ["O", 0.3987, 0.0515, 0.7278], ["Hf", 0.112, 0.9565, 0.5671], ["O", 0.1139, 0.6736, 0.7817], ["Hf", 0.9413, 0.6583, 0.8157], ["O", 0.1359, 0.7008, 0.6762], ["Hf", 0.1413, 0.844, 0.3992], ["O", 0.1814, 0.1993, 0.6949], ["O", 0.8948, 0.5592, 0.4806], ["O", 0.0338, 0.7629, 0.5436], ["O", 0.4218, 0.4482, 0.9038], ["O", 0.6719, 0.231, 0.7808], ["O", 0.4794, 0.6054, 0.3992], ["O", 0.6125, 0.7828, 0.525], ["O", 0.4989, 0.3147, 0.3486], ["O", 0.003, 0.7711, 0.8759], ["O", 0.6557, 0.3961, 0.4301], ["O", 0.9867, 0.881, 0.6334], ["O", 0.3208, 0.0598, 0.2829], ["Hf", 0.8217, 0.2803, 0.5981], ["O", 0.6437, 0.1148, 0.4737], ["Lu", 0.2931, 0.4956, 0.4473], ["O", 0.4013, 0.7119, 0.4697], ["O", 0.5747, 0.8993, 0.4062], ["Lu", 0.4246, 0.9288, 0.451], ["O", 0.5077, 0.6005, 0.7613], ["Hf", 0.6449, 0.3745, 0.8171], ["O", 0.3845, 0.3657, 0.4399], ["O", 0.8975, 0.4684, 0.8191], ["Hf", 0.2795, 0.8345, 0.7412], ["O", 0.4656, 0.2243, 0.6497], ["O", 0.6059, 0.1521, 0.3503], ["O", 0.8745, 0.2014, 0.5355], ["O", 0.9675, 0.9413, 0.2311], ["Hf", 0.6967, 0.6148, 0.7329], ["Hf", 0.5983, 0.7679, 0.4455], ["O", 0.1484, 0.9122, 0.7228], ["O", 0.0477, 0.8791, 0.3302], ["O", 0.4895, 0.6768, 0.8555], ["Hf", 0.1089, 0.1969, 0.377], ["O", 0.3782, 0.8515, 0.8068], ["O", 0.1129, 0.4532, 0.7172], ["Hf", 0.1339, 0.018, 0.2786], ["Hf", 0.5529, 0.4771, 0.3966], ["O", 0.7155, 0.6723, 0.4345], ["Lu", 0.4529, 0.1102, 0.5719], ["O", 0.9569, 0.2612, 0.7772], ["Hf", 0.999, 0.7571, 0.6818], ["O", 0.1072, 0.5038, 0.4618], ["Lu", 0.1108, 0.5248, 0.6338], ["O", 0.9249, 0.9072, 0.5339], ["O", 0.793, 0.6216, 0.6617], ["O", 0.6719, 0.7635, 0.6855], ["O", 0.1633, 0.3922, 0.3797], ["O", 0.8347, 0.3214, 0.407], ["O", 0.9782, 0.8334, 0.435], ["O", 0.9533, 0.471, 0.5744], ["O", 0.2259, 0.4622, 0.819], ["O", 0.6768, 0.9407, 0.8018], ["Hf", 0.311, 0.1771, 0.4676], ["O", 0.2673, 0.0235, 0.5184], ["Hf", 0.8641, 0.7129, 0.4948], ["O", 0.92, 0.1121, 0.3715], ["Hf", 0.2737, 0.0898, 0.6855], ["Hf", 0.3229, 0.367, 0.5825], ["Lu", 0.7515, 0.3362, 0.482], ["O", 0.4576, 0.34, 0.8132], ["O", 0.7303, 0.5786, 0.8125], ["Hf", 0.7058, 0.3528, 0.3574], ["O", 0.4356, 0.1277, 0.4377], ["Hf", 0.0357, 0.2445, 0.7027], ["O", 0.1475, 0.1796, 0.3033], ["Hf", 0.4995, 0.7858, 0.7912], ["Hf", 0.0838, 0.6254, 0.512], ["O", 0.2608, 0.997, 0.6201], ["Lu", 0.7781, 0.7812, 0.605], ["Hf", 0.4038, 0.4739, 0.8292], ["O", 0.2639, 0.4712, 0.6335], ["O", 0.6409, 0.3348, 0.8909], ["O", 0.899, 0.7298, 0.7494], ["O", 0.2194, 0.6527, 0.5683], ["Lu", 0.7435, 0.0955, 0.403], ["Lu", 0.6554, 0.4477, 0.6088], ["O", 0.5046, 0.7788, 0.6209], ["O", 0.4051, 0.7608, 0.7201], ["O", 0.7124, 0.5351, 0.3421], ["Hf", 0.969, 0.0997, 0.5123], ["O", 0.1167, 0.1824, 0.4607], ["O", 0.7779, 0.8014, 0.3002], ["O", 0.7478, 0.3381, 0.6592], ["Lu", 0.028, 0.4739, 0.3839], ["O", 0.9771, 0.2946, 0.64], ["O", 0.4943, 0.4845, 0.6269], ["O", 0.6285, 0.4152, 0.7319], ["Hf", 0.4075, 0.1095, 0.3526], ["Hf", 0.5927, 0.2251, 0.7053], ["H", 0.8435, 0.8565, 0.2722], ["H", 0.6953, 0.7365, 0.2837], ["H", 0.904, 0.4819, 0.2869], ["H", 0.9452, 0.0003, 0.2125], ["H", 0.4587, 0.391, 0.912], ["H", 0.6974, 0.3261, 0.9162], ["H", 0.4861, 0.6874, 0.8924], ["H", 0.0508, 0.8062, 0.9077]]}, "definitions": "The barrier for holes is the channel's valence edge less the insulator's, and that for electrons is the insulator's conduction edge less the channel's. By our own rule, the glass's valence edge passes over one filled level for every 20 anions, which in oxides usually puts it 0.2 to 0.7 eV under the highest, and with nitrogen can put it further. Its conduction edge passes over up to as many empty levels that are spread over fewer than ten atoms.", "run_times": ["r²SCAN and HSE06 on the channel in our DFT code, 2 runs (3 to 12 atoms): 10 to 58 s each on 16 vCPUs (AMD EPYC).", "melt, quench and vibrations of the glass with PET-MAD, 6 runs (97 atoms): 1,562 to 2,015 s each on 4 vCPUs (AMD EPYC).", "r²SCAN relaxation of the glass in our DFT code, 6 runs (97 atoms): 125 to 621 s each on 16 vCPUs (AMD EPYC, Intel Xeon).", "levels of the glass in our DFT code, once with HSE06 and twice with dielectric-dependent PBE0, 6 runs (97 atoms): 399 to 731 s each on 16 vCPUs (AMD EPYC, Intel Xeon).", "melt and quench of the film with PET-MAD, 16 runs (126 atoms): 710 to 1,511 s each on 4 vCPUs (AMD EPYC, Intel Xeon).", "relaxation of the sheet on the film with PET-MAD and D3, 16 runs (162 atoms): 271 to 607 s each on 4 vCPUs (AMD EPYC, Intel Xeon).", "r²SCAN+rVV10 relaxation of the stack in our DFT code, 16 runs (162 atoms): 100 to 324 s each on 16 vCPUs (AMD EPYC, Intel Xeon)."]}